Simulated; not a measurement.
{"formula": "Cr2N", "space_group": "P2_1/c", "property": "magnetocrystalline anisotropy and orbital moments", "method": {"name": "r²SCAN with spin–orbit coupling, in the projected form, by second variation, summed by tetrahedra, without the spins' canting", "program": "dft", "known_error": "On 20 ferromagnetic metals in our tests, given their measured structures and orders, it had the measured easy direction for 16 and the anisotropy constant within a factor of two for 10, but another order can reverse its sign. r²SCAN has no unique form for spins that can tilt. On 60 random magnets with small cells, in the DFT code but with smearing, older PAW data and coarser k-meshes, the spin–orbit part in its multicollinear form, which we trust less, differed from the projected form's by a median of 21%, and had the other sign for 6."}, "notes": ["In the calculated order, spins are opposed in all of the Cr–Cr pairs at 2.75 Å and in none at 2.80 Å. The real crystal's pattern can be another.", "The remaining notes are on the crystal's structure and ground state.", "r²SCAN can give a metal moments that are too large, or that the real one lacks, and can choose the wrong order.", "r²SCAN puts the magnetic metals Cr, Fe and Co too low in energy beside many of their compounds, so this crystal's energy above the hull may be too high."], "caution": "The crystal's structure or ground state is in some doubt; see the notes after the results.", "values": {"anisotropy_constant_MJ_per_m3": 0.22, "anisotropy_energy_meV_per_magnetic_atom": 0.021, "easy_axis": "[−0.57 0 1]", "hard_axis": "[1 0 0.34]", "direction_is_clear_of_the_k_point_error": true, "orbital_moments_μB": {"spins along [−0.57 0 1]": {"Cr": -0.012}, "spins along b": {"Cr": -0.01}}}, "structure": {"cell": {"a": 2.827, "b": 4.533, "c": 5.602, "beta": 118.8}, "sites": [["Cr", "4e", 0.3434, 0.2419, 0.3324], ["N", "2a", 0, 0, 0]], "relaxed_in": "r²SCAN", "starting_structure": "a calculated one from the Alexandria database"}, "ground_state": {"method": "r²SCAN", "program": "dft", "energy_above_hull_meV_per_atom": 144, "magnetic_order": "antiferromagnetic"}, "notes_on_the_results": {"notes": ["Spin–orbit coupling is added to the collinear state by second variation. In r²SCAN the spin moments within atomic spheres are Cr ±2.11, N ±0.11 μB.", "The easiest direction is [−0.57 0 1]. Spins along b cost 0.0212 meV per magnetic atom more, and along [1 0 0.34], the hardest, 0.0612. The barrier between the first two is K = 0.216 MJ/m³, to within about 0.002 from the k-points and how they are summed.", "In meV per magnetic atom, the energy along b less that along [−0.57 0 1] is made of +0.0009 from spin–orbit coupling in second variation with smearing, −0.0001 from removing the smearing and +0.0204 from the dipolar fields between the atoms (without a sample's shape). Half the change in each element's spin–orbit energy is Cr +0.0001, N +0.0003. That splits what two elements cause together equally between them, and would add up to the first part if second order were exact. Here the shares add up to +0.0004, which is far from it, so they are at best a rough guide to which element causes the anisotropy.", "Orbital moments are means over a site's atoms, projected on orthogonalised (Löwdin) atomic orbitals, in second variation, and positive where parallel to the atom's spin.", "The dipolar part is summed over the spin density of the run without spin–orbit coupling. It leaves out each atom's field on itself, taking an atom to be all the points that lie nearest to it. With touching spheres as the atoms, it would be +0.0200 meV per magnetic atom, in place of +0.0204.", "In its projected form, r²SCAN sees the spin density only along the direction that is being tested, so a tilt of the spins away from that direction has no exchange field. Symmetry lets the spins cant when they lie along some of these directions. The projected form leaves out the energy of that canting, which can exceed the whole anisotropy, and reverse its sign.", "The finest k-mesh has 2,800 points. The directions' energies are summed on it by tetrahedra, which have no smearing but converge more slowly with the k-mesh. The density, the spin and orbital moments and the elements' shares have a Gaussian smearing of 0.1 eV. The PAW data and the cutoff, of 561 eV, are the defaults of the DFT code.", "The anisotropy is for 0 K, and includes the dipolar energy. We haven't tested the orbital moments against measurements. The anisotropy belongs to the distorted crystal, and can be quite different in space group P4_2/mnm, with which the relaxation began.", "The remaining notes are on the crystal's structure and ground state.", "The crystal's relaxation began in space group P4_2/mnm with 6 atoms in the primitive cell, and didn't keep that symmetry.", "Another structure of this formula, one built by analogy with a form of Mn₂N, in space group Pbcn, lies 17 meV per atom below the crystal.", "Another structure of this formula, a measured one (COD 4311894) in space group P-31m, lies 6 meV per atom below the crystal.", "The ground state's bands, in r²SCAN, touch or overlap only slightly, and that functional can close a real gap."]}, "run_times": {"this_property": ["r²SCAN single point (12 atoms, 350 k-points, spin-polarised): 41 s on 8 vCPUs (Intel Xeon).", "NumPy and SciPy, dipolar sum over the spin density: 7 s on 8 vCPUs (Intel Xeon).", "r²SCAN single point with force-theorem magnetic anisotropy, continued from the converged state (12 atoms, 350 k-points, 2,800-point k-mesh for the non-self-consistent bands, spin-polarised): 9.6 min on 8 vCPUs (Intel Xeon).", "Together these used 83 vCPU-minutes."]}}